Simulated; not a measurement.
{"formula": "MgAgSn", "space_group": "I4/mmm", "property": "relaxed structure and formation energy", "method": {"name": "r²SCAN", "program": "dft", "known_error": "On alloys and other crystals with few anions or none in our tests, it missed measured formation enthalpies by 0.05 eV per atom and volumes by 1.5% on average. Its competing phases and elements may have used any of our builds. Put on one zero, their energies agreed within 0.13 meV per atom in nine of ten, but about one magnetic run in fifty ended in another state."}, "notes": ["A learned potential took the relaxation's first steps, and DFT finished it. No distortion of lower symmetry was looked for, except any that an order of spins or orbitals brings, so the crystal may be unstable against one.", "The values with spin–orbit coupling rest on a further run, with no atom moved. All the others leave it out.", "The hull is built from a list of measured and predicted phases of these elements, in the same method. Most of those were relaxed by a learned potential and then loosely by DFT, which in a few left the potential's cell as it was.", "In our tests the cohesive energies of 22 transition metals missed by 0.4 eV per atom on average, and a compound carries its elements' errors in proportion.", "The states at the Fermi level are averaged over about 0.1 eV.", "The formation energy is relative to hcp Mg, fcc Ag and grey Sn.", "r²SCAN puts grey tin, the reference for Sn, about 0.1 eV per atom too far below white tin, the metal (against the real difference in Mehl et al., arXiv:2010.07168). So a metal's formation energy can be about 0.1 eV too high for each Sn atom, as our fit to measured intermetallics also finds, with a wide scatter. That changes its energy above the hull only where elemental Sn is a competing phase."], "structure": {"cell": {"a": 3.281, "c": 24.167}, "sites": [["Mg", "4e", 0, 0, 0.1487], ["Ag", "4e", 0, 0, 0.284], ["Sn", "4e", 0, 0, 0.4375]], "relaxed_in": "r²SCAN", "before_relaxation": {"source": "a calculated one from the Alexandria database", "space_group": "I4/mmm", "cell": {"a": 3.353, "c": 23.792}, "sites": [["Mg", "4e", 0, 0, 0.1488], ["Ag", "4e", 0, 0, 0.2845], ["Sn", "4e", 0, 0, 0.4365]]}}, "values": {"formation_energy_eV_per_atom": -0.072, "energy_above_hull_meV_per_atom": 81, "cohesive_energy_eV_per_atom": 2.69, "band_gap_eV": 0.0, "states_at_fermi_level_per_eV_per_atom": 0.32, "unenhanced_sommerfeld_coefficient_mJ_per_K2_per_mol_of_atoms": 0.76, "density_g_per_cm3": 6.41, "volume_Å3_per_atom": 21.68, "magnetic_order": "none", "formation_energy_with_spin_orbit_eV_per_atom": -0.072, "band_gap_with_spin_orbit_eV": 0.0, "states_at_fermi_level_with_spin_orbit_per_eV_per_atom": 0.32, "dimensions_of_bonding": 3, "is_polar": false, "nearest_neighbours_Å": {"Mg–Ag": 2.83, "Sn–Sn": 3.02}, "neighbours": {"Mg": "5 Ag (4 at 2.83 and 1 at 3.27 Å), 4 Sn at 3.12 Å and 4 Mg at 3.28 Å", "Ag": "5 Mg (4 at 2.83 and 1 at 3.27 Å) and 8 Ag (4 at 2.84 and 4 at 3.28 Å)", "Sn": "5 Sn (1 at 3.02 and 4 at 3.28 Å) and 4 Mg at 3.12 Å"}, "shortest_distances_of_other_pairs_Å": {"Ag–Sn": 3.71}, "lowest_mixture_of_other_formulas": [{"formula": "MgAg3", "space_group": "Cmcm", "share_of_atoms": 0.444, "formation_energy_eV_per_atom": -0.13, "structure_is_by_analogy": true}, {"formula": "Mg2Sn", "space_group": "Fm-3m", "share_of_atoms": 0.333, "formation_energy_eV_per_atom": -0.26, "structure_is_from": "the Materials Project"}, {"formula": "Sn", "share_of_atoms": 0.222}], "energy_above_that_mixture_meV_per_atom": 72}, "notes_on_the_results": {"notes": ["The crystal lies 81 meV per atom above another structure of this formula, one built by analogy with a form of MgAuSn, in space group F-43m. That structure has a formation energy of −0.153 eV per atom and 22.7 Å³ per atom, and is listed with 3 atoms in its primitive cell. On its own mesh of k-points, that structure's gap is zero in r²SCAN.", "No lower state came from starting with parallel spins."]}, "run_times": {"relaxation_and_ground_state": ["The learned potential PET-MAD, first guess at the structure, which DFT may not use (6 atoms): 10 s on 4 vCPUs (AMD EPYC).", "r²SCAN single point, 5 runs (6 atoms): from 7 s (256 k-points, light settings) to 16 s (256 k-points, spin-polarised, light settings) on 4 vCPUs (Intel Xeon), summing to 54 s.", "r²SCAN relaxation (6 atoms, 288 k-points, 9 steps): 27 s on 4 vCPUs (Intel Xeon).", "r²SCAN relaxation (6 atoms, 675 k-points, 4 steps): 12 s on 16 vCPUs (Intel Xeon).", "r²SCAN single point with band energies (6 atoms, 324 k-points, bands at 157 k-points): 16 s on 4 vCPUs (Intel Xeon).", "r²SCAN single point with density of states (6 atoms, 243 k-points, 1,944-point k-mesh for the density of states): 17 s on 4 vCPUs (Intel Xeon).", "r²SCAN+SOC single point with density of states (6 atoms, 243 k-points, 1,944-point k-mesh for the density of states): 24 s on 16 vCPUs (Intel Xeon).", "Together these used 18 vCPU-minutes."]}}